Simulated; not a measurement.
{"formula": "SrPt4P6", "space_group": "C2/c", "property": "electric field gradients and quadrupole couplings", "method": {"name": "r²SCAN", "program": "dft", "known_error": "In our tests on 74 crystals, 83 quadrupole couplings of various elements lay typically 10% from the measured ones, and within 25% four times in five, though small ones can be far off."}, "notes": ["The gradients are for atoms at rest. Vzz is the tensor's principal value of largest size. A coupling is the size of eQVzz/h, for the isotope's tabulated quadrupole moment Q (Stone, IAEA, INDC(NDS)-0833, 2021). A site's number counts its element's sites in the structure's order.", "Spin–orbit coupling is left out, which can move the gradients at and beside Pt. In our tests it moved some heavy elements' by next to nothing, and Bi's in Bi₂Se₃ by over half."], "caution": "Some of these results are doubtful; see the notes after them.", "values": {"sites": {"Sr": {"Vzz_1e21_V_per_m2": -3.55, "asymmetry": 0.41, "Vzz_axis": "along a", "isotope": "87Sr", "quadrupole_coupling_size_MHz": 26.2, "highest_NQR_line_MHz": 4.31}, "Pt1": {"Vzz_1e21_V_per_m2": null}, "Pt2": {"Vzz_1e21_V_per_m2": null}, "Pt3": {"Vzz_1e21_V_per_m2": null}, "P1": {"Vzz_1e21_V_per_m2": 3.79, "asymmetry": 0.28}, "P2": {"Vzz_1e21_V_per_m2": 3.75, "asymmetry": 0.46}, "P3": {"Vzz_1e21_V_per_m2": 3.57, "asymmetry": 0.29}}}, "structure": {"cell": {"a": 8.299, "b": 8.016, "c": 11.497, "beta": 90.66}, "sites": [["Sr", "4e", 0, 0.0994, 0.25], ["Pt", "4a", 0, 0, 0], ["Pt", "4b", 0, 0.5, 0], ["Pt", "8f", 0.2148, 0.2076, 0.7502], ["P", "8f", 0.1094, 0.4794, 0.6947], ["P", "8f", 0.1376, 0.2461, 0.9488], ["P", "8f", 0.2493, 0.365, 0.447]], "relaxed_in": "r²SCAN", "starting_structure": "a calculated one from the Materials Project"}, "ground_state": {"method": "r²SCAN", "program": "dft", "energy_above_hull_meV_per_atom": 0, "magnetic_order": "none"}, "notes_on_the_results": {"notes": ["In 10²¹ V/m², Vzz comes out as +58.3 (asymmetry 0.32) at Pt1, −6.9 (asymmetry 0.50) at Pt2 and +53.3 (asymmetry 0.21) at Pt3. That isn't given as a value, since it's what is left of large parts that cancel, on which our codes have disagreed.", "The remaining notes are on the crystal's structure and ground state.", "At its size, the gap in r²SCAN is typically 20 to 40% too narrow, by our tests, and can be under half the real one."]}, "run_times": {"this_property": ["r²SCAN single point with electric field gradients (22 atoms, 100 k-points): 12 s on 16 vCPUs (AMD EPYC)."]}}